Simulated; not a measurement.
{"formula": "Sr0.25Ba0.75Gd2O4", "space_group": "Pnma", "property": "random alloy", "of": {"alloy": "Sr1-xBaxGd2O4", "x": 0.75}, "method": {"name": "r²SCAN on a special quasirandom cell of 112 atoms, at 0 K and without the entropy of mixing; the gap is HSE06's without spin–orbit coupling, from that cell's highest filled level to its lowest empty one", "program": "The DFT code, and icet 4.0 for the arrangement", "known_error": "In our tests on crystals other than halides to which it gave 4 to 6 eV, HSE06 missed 14 measured band gaps by 0.4 eV on average, nearly always too narrow, and 28 edges of absorption by as much, either way."}, "notes": ["The gap is that of one small arrangement, whose outermost levels may lie on a few atoms, so it can differ in a larger cell.", "In our tests two codes' mixing energies differed by up to 1.3 meV per atom, which here would be 0.05 eV in the interaction parameter.", "r²SCAN can choose the wrong magnetic order for an end member, or give one to a crystal that really has none.", "The cell holds only 4 Sr atoms, so it is a rough stand-in for a random alloy.", "The distances are means over each shared site's 8 nearest atoms."], "values": {"band_gap_eV": 4.77, "mixing_energy_meV_per_atom": 3.2, "interaction_parameter_eV_per_shared_site": 0.118, "formation_energy_eV_per_atom": -3.484, "net_spin_moment_μB_per_atom": 0.0, "mean_sizes_of_spin_moments_in_atomic_spheres_μB": {"Gd": 6.85}, "density_g_per_cm3": 7.5, "volume_Å3_per_atom": 15.92, "volume_above_vegards_law_percent": 0.1, "mean_nearest_neighbour_distances_Å": {"Sr–O": 2.75, "Ba–O": 2.82}}, "structure": {"cell": {"a": 10.416, "b": 3.504, "c": 12.212}, "sites": [[{"Sr": 0.25, "Ba": 0.75}, "4c", 0.2524, 0.25, 0.1482], ["Gd", "4c", 0.4231, 0.25, 0.3885], ["Gd", "4c", 0.423, 0.25, 0.8893], ["O", "4c", 0.016, 0.25, 0.2831], ["O", "4c", 0.1207, 0.25, 0.519], ["O", "4c", 0.211, 0.25, 0.8323], ["O", "4c", 0.4281, 0.25, 0.5758]], "relaxed_in": "r²SCAN", "starting_structure": "one between the relaxed SrGd2O4 and BaGd2O4, both begun in the structure of SrGd2O4, which is a measured one from the Crystallography Open Database"}, "ground_state": {"method": "r²SCAN", "program": "dft", "energy_above_hull_meV_per_atom": 3}, "notes_on_the_results": {"notes": ["The cell's spins were started in the antiferromagnetic order that was found for BaGd2O4. No other start was tried, so a lower state may exist, and a real alloy's spins may be disordered. The mixing energy is taken from each end member's own lowest state, which for SrGd2O4 is antiferromagnetic.", "The structure is the supercell's average, in SrGd2O4's symmetry, and the atoms lie up to 0.12 Å from its sites. A learned potential took the relaxation's first steps, and DFT finished it.", "The formation energy is relative to bcc Ba, fcc Sr (ferromagnetic in r²SCAN, unlike the real metal; the moments lower that metal by about 8 meV per Sr atom), ferromagnetic hcp Gd and O₂ molecules."]}, "run_times": {"this_property": ["The learned potential PET-OMat, first guess at the structure, which DFT may not use, 2 runs (28 atoms): 11 to 12 s each on 4 vCPUs (AMD EPYC).", "r²SCAN single point, 14 runs (28 atoms, spin-polarised): from 27 s (24 k-points, light settings) to 2.5 min (108 k-points) on 4 vCPUs, summing to 11 min.", "r²SCAN single point, 44 runs (spin-polarised): from 8 s (28 atoms, 24 k-points, light settings) to 61 s (28 atoms, 108 k-points) on 16 vCPUs (AMD EPYC), summing to 11 min.", "r²SCAN relaxation, 2 runs (28 atoms, spin-polarised): 60 s (24 k-points, 5 steps) and 76 s (20 k-points, 6 steps) on 4 vCPUs (Intel Xeon 6975P-C).", "r²SCAN single point with band energies (28 atoms, 108 k-points, bands at 52 k-points, spin-polarised): 5.4 min on 4 vCPUs (Intel Xeon 6975P-C).", "r²SCAN single point with band energies (28 atoms, 108 k-points, bands at 4 k-points, spin-polarised): 36 s on 16 vCPUs (AMD EPYC).", "r²SCAN single point, 12 runs (28 atoms, 24 k-points, spin-polarised): from 31 s (light settings) to 50 s on 4 vCPUs (AMD EPYC), summing to 8.8 min.", "r²SCAN single point, 47 runs (spin-polarised): from 8 s (28 atoms, 24 k-points, light settings) to 7.1 min (112 atoms, 24 k-points) on 16 vCPUs (AMD EPYC), summing to 21 min.", "r²SCAN relaxation, 3 runs (spin-polarised, 5 steps): from 20 s (28 atoms, 12 k-points) to 4.1 min (112 atoms, 8 k-points) on 16 vCPUs (AMD EPYC), summing to 4.9 min.", "r²SCAN single point with band energies, 4 runs (spin-polarised): from 49 s (28 atoms, 108 k-points, bands at 4 k-points) to 19 min (112 atoms, 24 k-points, bands at 55 k-points) on 16 vCPUs (AMD EPYC), summing to 30 min.", "The learned potential PET-OMat, relaxations of the shaken end members, with the choice of their supercell (112 atoms): 45 s on 4 vCPUs (AMD EPYC).", "icet and the learned potential PET-OMat, search for a special quasirandom structure, and its relaxation to start DFT from (112 atoms): 83 s on 4 vCPUs (AMD EPYC).", "HSE06 single point (112 atoms, 2 k-points, spin-polarised): 2.4 min on 32 vCPUs (AMD EPYC).", "Together these used 21 vCPU-hours.", "Its runs, timed or not, include those on its pure end members."]}}